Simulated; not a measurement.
{"formula": "CuSb(PO4)2", "space_group": "P2_1/m", "property": "relaxed structure and formation energy", "method": {"name": "r²SCAN", "program": "dft", "known_error": "On oxides and halides in our tests, it missed measured formation enthalpies by 0.07 eV per atom and volumes by 1% on average. Its competing phases and elements may have used any of our builds. Put on one zero, their energies agreed within 0.13 meV per atom in nine of ten, but about one magnetic run in fifty ended in another state."}, "notes": ["The values with spin–orbit coupling rest on a further run, with no atom moved and the spins started along c. All the others leave it out.", "The hull is built from a list of measured and predicted phases of these elements, in the same method. Most of those were relaxed by a learned potential and then loosely by DFT, which in a few left the potential's cell as it was.", "In our tests the cohesive energies of 22 transition metals missed by 0.4 eV per atom on average, and a compound carries its elements' errors in proportion.", "A label such as P1 counts that element's sites, in the structure's order.", "The formation energy is relative to fcc Cu, rhombohedral Sb, black P (measured enthalpies usually start from red P or else from white P, which lies higher) and O₂ molecules.", "Our list of phases has no other structure of this formula, so none was compared.", "r²SCAN binds monovalent Cu in oxides too weakly against divalent Cu and the metal, by about 0.1 eV for each Cu atom in our test against measurement. So it makes Cu₂O unstable against CuO and Cu, though the real one is stable.", "Its gap is called direct or indirect in the zone of the magnetic cell, which is twice as large as the crystal's primitive cell and folds its bands.", "r²SCAN can choose the wrong magnetic order, or give one to a crystal that really has none."], "caution": "Some of these results are doubtful; see the notes after them.", "values": {"formation_energy_eV_per_atom": -1.797, "energy_above_hull_meV_per_atom": 105, "cohesive_energy_eV_per_atom": 4.79, "band_gap_eV": 0.18, "gap_is_direct": false, "least_direct_gap_eV": 0.27, "density_g_per_cm3": 4.22, "volume_Å3_per_atom": 12.3, "magnetic_order": "antiferromagnetic", "kind_of_order_is_decided_in_this_method": true, "net_moment_μB_per_formula_unit": 0.0, "formation_energy_with_spin_orbit_eV_per_atom": -1.793, "band_gap_with_spin_orbit_eV": 0.18, "dimensions_of_bonding": 3, "is_polar": false, "nearest_neighbours_Å": {"P–O": 1.5, "Cu–O": 1.88, "Sb–O": 2.07}, "neighbours": {"Cu": "6 O (2 at 1.88, 2 at 2.08 and 2 at 2.56 Å)", "Sb": "6 O at 2.07 to 2.17 Å [SbO₆ octahedron, angles 66 to 124°]", "P1 and P2": "4 O at 1.50 to 1.58 Å", "O1 and O3": "1 P at 1.53 to 1.54 Å and 1 Sb at 2.07 to 2.13 Å (P–O–Sb 123 to 136°)", "O2 and O4": "1 P at 1.50 to 1.52 Å and 1 Cu at 1.88 Å (P–O–Cu 124 to 134°)", "O5": "1 P at 1.55 Å, 1 Sb at 2.14 Å (P–O–Sb 126°) and 1 Cu at 2.56 Å", "O6": "1 P at 1.58 Å, 1 Cu at 2.08 Å and 1 Sb at 2.17 Å"}, "shortest_distances_of_other_pairs_Å": {"Cu–Sb": 3.83}, "lowest_mixture_of_other_formulas": [{"formula": "Cu2P2O7", "space_group": "C2/c", "share_of_atoms": 0.458, "formation_energy_eV_per_atom": -1.811, "structure_is_from": "the Materials Project"}, {"formula": "SbO(PO4)", "space_group": "C2/c", "share_of_atoms": 0.292, "formation_energy_eV_per_atom": -1.939, "structure_is_from": "the Materials Project"}, {"formula": "SbPO4", "space_group": "P2_1/m", "share_of_atoms": 0.25, "formation_energy_eV_per_atom": -2.025, "structure_is_from": "the Materials Project"}], "energy_above_that_mixture_meV_per_atom": 105}, "structure": {"cell": {"a": 4.844, "b": 6.211, "c": 9.862, "beta": 95.55}, "sites": [["Cu", "2e", 0.1328, 0.25, 0.2084], ["Sb", "2e", 0.4215, 0.25, 0.7051], ["P", "2e", 0.645, 0.25, 0.4067], ["P", "2e", 0.898, 0.25, 0.9026], ["O", "2e", 0.2037, 0.25, 0.8751], ["O", "2e", 0.3304, 0.25, 0.3822], ["O", "2e", 0.7238, 0.25, 0.562], ["O", "2e", 0.8744, 0.25, 0.0534], ["O", "4f", 0.2244, 0.5538, 0.661], ["O", "4f", 0.2698, 0.5601, 0.1729]], "relaxed_in": "r²SCAN", "before_relaxation": {"source": "a calculated one from the Alexandria database", "space_group": "P2_1/m", "cell": {"a": 5.031, "b": 6.223, "c": 10.182, "beta": 95.24}, "sites": [["Cu", "2e", 0.1426, 0.25, 0.1988], ["Sb", "2e", 0.4366, 0.25, 0.7084], ["P", "2e", 0.6164, 0.25, 0.4051], ["P", "2e", 0.9069, 0.25, 0.8987], ["O", "2e", 0.2022, 0.25, 0.8685], ["O", "2e", 0.3138, 0.25, 0.3763], ["O", "2e", 0.6918, 0.25, 0.5575], ["O", "2e", 0.8885, 0.25, 0.0461], ["O", "4f", 0.2497, 0.5483, 0.6553], ["O", "4f", 0.2609, 0.56, 0.1741]]}}, "notes_on_the_results": {"notes": ["DFT reaches this structure both by itself and after a learned potential has taken the relaxation's first steps. No distortion of lower symmetry was looked for, except any that an order of spins or orbitals brings, so the crystal may be unstable against one.", "Through its 6 O, Cu shares an edge with 1 P, and corners with 4 Sb and 4 P. Through its 6 O, Sb shares an edge with 1 P, and corners with 4 Cu and 4 P. Through its 4 O, P1 shares an edge with 1 Cu, and corners with 1 Cu and 3 Sb. Through its 4 O, P2 shares an edge with 1 Sb, and corners with 3 Cu and 1 Sb.", "In its magnetic order, a distortion strains the crystal by up to 0.2% and shifts atoms by up to 0.04 Å, which is averaged out in the structure that is given. Before that averaging, Cu has 6 O (4 at 1.88 to 2.08 and 2 at 2.53 to 2.59 Å).", "Spin–orbit coupling changes the gap by at most a third, and on average narrows the direct gaps by under a third of the least one, so the bands are taken not to be inverted by it. Its band edges weren't searched for again with spin–orbit coupling, so its gap with that may be too wide.", "Without a U, the gap in r²SCAN of a compound with moments on an open d shell can be several times too narrow."]}, "run_times": {"relaxation_and_ground_state": ["The learned potential PET-MAD, first guess at the structure, which DFT may not use (24 atoms): 17 s on 4 vCPUs (AMD EPYC).", "r²SCAN single point, 2 runs (24 atoms, spin-polarised): 30 s (30 k-points) and 31 s (36 k-points) on 4 vCPUs (AMD EPYC).", "r²SCAN single point, 17 runs: from 8 s (24 atoms, 96 k-points, light settings) to 2.6 min (48 atoms, 176 k-points, spin-polarised) on 16 vCPUs (AMD EPYC), summing to 8.9 min.", "r²SCAN relaxation, 3 runs (spin-polarised): from 35 s (24 atoms, 48 k-points, 8 steps) to 2.4 min (48 atoms, 75 k-points, 7 steps) on 16 vCPUs (AMD EPYC), summing to 4.1 min.", "r²SCAN single point with band energies, 5 runs (48 atoms, spin-polarised): from 31 s (24 k-points, bands at 17 k-points) to 3.7 min (176 k-points, bands at 155 k-points) on 16 vCPUs (AMD EPYC), summing to 11 min.", "r²SCAN+SOC single point with band energies (48 atoms, 24 k-points, bands at 17 k-points): 2.3 min on 16 vCPUs (AMD EPYC).", "Together these used 7.1 vCPU-hours."]}}